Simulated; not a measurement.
{"formula": "MnZr(BO3)2", "space_group": "R-3", "property": "electric field gradients and quadrupole couplings", "method": {"name": "r²SCAN+U (U = 1.7 eV on Mn)", "program": "dft", "known_error": "In our tests on 74 crystals, none a known magnet or with a U, 83 quadrupole couplings lay typically 10% from the measured ones, but small ones can be far off, and in four salts with nearly degenerate d orbitals Fe's Mössbauer splittings were mostly 1.6 to 3 times too large."}, "notes": ["The gradients are for atoms at rest. Vzz is the tensor's principal value of largest size. A coupling is the size of eQVzz/h, for the isotope's tabulated quadrupole moment Q (Stone, IAEA, INDC(NDS)-0833, 2021).", "The gradients are those of the magnetic state, whose order, uneven filling of the orbitals or slight distortion can give a site a gradient or an asymmetry that the structure's symmetry forbids. Where it makes a site's atoms differ, the largest is given. An NQR line leaves out the hyperfine field of that order, which would split it.", "The remaining notes are on the crystal's structure and ground state.", "In our tests on oxides of divalent Mn or Ni, the gap in r²SCAN with a U was mostly too narrow, by up to 1.8 eV.", "r²SCAN+U can choose the wrong magnetic order, or give one to a crystal that really has none."], "caution": "Some of these results are doubtful; see the notes after them.", "values": {"sites": {"Mn": {"Vzz_1e21_V_per_m2": -1.35, "asymmetry": 0.0, "isotope": "55Mn", "quadrupole_coupling_size_MHz": 10.8, "highest_NQR_line_MHz": 3.24}, "Zr": {"Vzz_1e21_V_per_m2": -4.66, "asymmetry": 0.0, "isotope": "91Zr", "quadrupole_coupling_size_MHz": 19.8, "highest_NQR_line_MHz": 5.95}, "B": {"Vzz_1e21_V_per_m2": 2.73, "asymmetry": 0.0, "Vzz_axis": "along c", "isotope": "11B", "quadrupole_coupling_size_MHz": 2.68, "highest_NQR_line_MHz": 1.34}, "O": {"Vzz_1e21_V_per_m2": -5.74, "asymmetry": 0.84, "isotope": "17O", "quadrupole_coupling_size_MHz": 3.55, "highest_NQR_line_MHz": 0.964}}}, "structure": {"cell": {"a": 4.829, "c": 15.471}, "sites": [["Mn", "3a", 0, 0, 0], ["Zr", "3b", 0, 0, 0.5], ["B", "6c", 0, 0, 0.2487], ["O", "18f", 0.0137, 0.2917, 0.2478]], "relaxed_in": "r²SCAN+U (U = 1.7 eV on Mn)", "starting_structure": "a calculated one from the Open Quantum Materials Database"}, "ground_state": {"method": "r²SCAN+U", "program": "dft", "energy_above_hull_meV_per_atom": 9, "magnetic_order": "antiferromagnetic"}, "notes_on_the_results": {"notes": ["By Löwdin's projections, B's p orbital along the axis of Vzz holds 0.52 electrons, and the two across it 0.64 each on average. These counts move charge from anions to cations, so they compare only between sites with like neighbours, and to about 0.03 electron. In our tests an imbalance of under 0.2 electron followed the gradient poorly.", "Where the asymmetry is near 1, Vzz's sign and axis say little."]}, "run_times": {"this_property": ["r²SCAN+U single point with electric field gradients (20 atoms, 256 k-points, spin-polarised): 28 s on 16 vCPUs (AMD EPYC).", "r²SCAN+U single point (20 atoms, 256 k-points, spin-polarised): 32 s on 16 vCPUs (AMD EPYC).", "Together these used 16 vCPU-minutes."]}}